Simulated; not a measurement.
{"formula": "BaCuMnS3", "space_group": "Cmcm", "property": "magnetic ground state among collinear orders", "method": {"name": "r²SCAN", "program": "dft", "known_error": "On metals of V to Ni other than oxides and halides in our tests, it told rightly whether a magnet has a net moment or is an antiferromagnet in 82 of 96, made strong magnets' net moments 14% too large on average, and gave moments to 13 of 22 that have no magnetic order. Its competing phases and elements may have used any of our builds. Put on one zero, their energies agreed within 0.13 meV per atom in nine of ten, but about one magnetic run in fifty ended in another state."}, "notes": ["The moments are spins alone, and a site's is that within a sphere whose radius is about 0.4 of its atom's shortest bond.", "A label such as S1 counts that element's sites, in the structure's order.", "The polarisation is averaged over about 0.1 eV.", "Moments that are too large can reverse the polarisation's sign, as they do in iron.", "In our tests r²SCAN made most magnetic metals' net moments too large, a few by over half. A weak moment can be several times too large, and even a large one may not be real.", "Without a U, r²SCAN can turn an insulating sulfide or selenide with moments into a metal, as r²SCAN did GaV₄S₈ in our tests, though most such metals had no gap in HSE06 either."], "caution": "Some of these results are doubtful; see the notes after them.", "structure": {"cell": {"a": 3.878, "b": 13.329, "c": 9.568}, "sites": [["Ba", "4c", 0, 0.2534, 0.25], ["Cu", "4c", 0, 0.535, 0.25], ["Mn", "4a", 0, 0, 0], ["S", "4c", 0, 0.9433, 0.25], ["S", "8f", 0, 0.3749, 0.5473]], "relaxed_in": "r²SCAN", "starting_structure": "a calculated one from the Open Quantum Materials Database"}, "values": {"magnetic_order": "ferromagnetic", "kind_of_order_is_decided_in_this_method": true, "net_moment_μB_per_formula_unit": 4.0, "magnetisation_T": 0.38, "site_moments_μB": {"Cu": -0.11, "Mn": 4.01, "S1": -0.07}, "spin_polarisation_at_fermi_level_percent": 97, "list_of_orders": [{"order": "parallel spins", "energy_meV_per_magnetic_atom": 0}, {"order": "spins opposed in none of the Mn–Mn pairs at 3.88 Å, none at 4.78 Å and all at 6.94 Å", "energy_meV_per_magnetic_atom": 16.3}, {"order": "spins opposed in none of the Mn–Mn pairs at 3.88 Å, half at 4.78 Å and none at 6.94 Å", "energy_meV_per_magnetic_atom": 32}, {"order": "spins opposed in half of the Mn–Mn pairs at 3.88 Å, none at 4.78 Å and 1/4 at 6.94 Å", "energy_meV_per_magnetic_atom": 41}, {"order": "spins opposed in none of the Mn–Mn pairs at 3.88 Å, all at 4.78 Å and none at 6.94 Å", "energy_meV_per_magnetic_atom": 66}]}, "ground_state": {"method": "r²SCAN", "program": "dft", "energy_above_hull_meV_per_atom": 48}, "notes_on_the_results": {"notes": ["By their coarse meshes of k-points, the list's energies can be several meV off.", "The pairs that S bridges at over 140° are Mn–S–Mn at 4.78 Å (145°).", "This is the lowest state found from ten collinear starts. The list's distances and energies, per Mn, are from rougher runs with fewer k-points, on the structure relaxed from parallel spins. With the two compared states relaxed and with the full k-points, the best other state lies 15.4 meV per Mn higher. The list leaves out further states, from +42 up.", "The minority spin has a gap of 1.23 eV, with the Fermi level within 0.05 eV of its lower edge."]}}